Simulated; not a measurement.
{"material": "amorphous Si₄₈Al₃₃B₁₉ oxide", "family": "silicate glasses and oxynitrides", "design": {"base": "Si", "second": "B", "second_percent": 19, "third": "Al", "third_percent": 33, "fourth": null, "fourth_percent": 0, "nitrogen": 0}, "nominal_atomic_percent": {"Al": 12.04, "B": 6.93, "O": 63.5, "Si": 17.52}, "method": "One cell of this glass, which learned potentials quenched from the melt and DFT then relaxed. One cell's values scatter about the glass's. Springs kept the hot anions from pairing. So fast a quench leaves more disorder than a real glass has, and the composition may really crystallise or unmix. VASP then calculated the cells in r²SCAN+rVV10 at one k-point, without spin. A cell counts as relaxed if no force is over 0.15 eV/Å. A learned potential proposes how the ions follow a strain or a field, and directions in which it slides are pinned. That can leave one cell's modulus a fifth too high. The moduli are Voigt's averages, an upper bound. Neighbours are counted within 1.32 times the cation's usual distance to its three nearest anions, and their means are over the cations. The mean bond length averages each kind of bond's median. The formation energy is from the elements' crystals and molecules, whose runs had their own cutoff and k-meshes, with no correction. The electrons' responses are plain r²SCAN's. The spectrum is of independent electrons on a finer mesh, with the empty bands raised by HSE06's shift. Tauc's line is fitted where α is 30,000 to 200,000 per cm, and no gap is given where it ends well below the cells' lowest transitions. The index is at 633 nm, from ε∞ in a finite field, with that spectrum's dispersion.", "check_against_measurements": {"summary": "Against measurements on dense films and bulk glasses of oxides and oxynitrides, this method's mean error, and its root-mean-square error in a change, were: density 1% low and 5% (45 cases); Young's modulus 18% low and 21% (29 cases); index 1% high and 3% (34 cases); dielectric constant κ 3% low and 37% (76 cases); Tauc gap 13% low and 23% (31 cases, and 1 with no value). Over amorphous materials of all sorts, they were 1% high and 2% for 50 bond lengths, and 1% high and 13% for 53 coordination numbers. No formation energy or thermal conductivity was compared.", "properties": {"density": {"bar": "met", "least_change_taken_as_resolved": "12%"}, "Young's modulus": {"bar": "missed, with an error in a change of 21% (23% among films), against a bar of 11% and 64% for predicting no change", "least_change_taken_as_resolved": "26%"}, "refractive index": {"bar": "missed, with an error in a change of 4.1% among films, against a bar of 3.5% and 19% for predicting no change", "least_change_taken_as_resolved": "7%"}, "dielectric constant κ": {"bar": "missed, with an error in a change of 37% (45% among films), against a bar of 15% and 90% for predicting no change", "least_change_taken_as_resolved": "57%"}, "Tauc gap": {"bar": "missed, with an error in a change of 23%, against a bar of 9% and 39% for predicting no change", "least_change_taken_as_resolved": "26%"}, "mean bond length": {"bar": "missed, with an error in a change of 2.7% among films, against a bar of 2% and 22% for predicting no change", "least_change_taken_as_resolved": "4%"}, "mean coordination number": {"bar": "missed, with an error in a change of 13% (15% among films), against a bar of 10% and 69% for predicting no change", "least_change_taken_as_resolved": "17%"}}}, "atoms_in_the_cell": {"Al": 11, "B": 7, "O": 61, "Si": 17}, "density_g_per_cm3": 2.301, "youngs_modulus_gpa": 62.083, "mean_coordination": 3.914, "mean_bond_length_angstrom": 1.637, "formation_energy_ev_per_atom": -2.933, "static_dielectric_constant": 4.383, "refractive_index": 1.5, "tauc_gap_ev": 7.027, "bulk_modulus_gpa": 43.696, "shear_modulus_gpa": 24.574, "electronic_dielectric_constant": 2.224, "hse06_gap_between_levels_at_gamma_ev": 6.439, "failures": [], "structure_from_the_learned_potential": {"cubic_cell_side_angstrom": 10.98, "positions_angstrom": {"Al": [[10.603, 10.815, 2.123], [7.24, 1.138, 10.569], [9.034, 2.73, 1.402], [4.525, 5.665, 8.722], [9.163, 10.677, 8.005], [6.658, 1.122, 2.793], [10.371, 8.18, 7.424], [0.432, 10.273, 5.619], [0.86, 3.626, 6.027], [1.885, 3.786, 3.544], [3.606, 8.584, 10.131]], "B": [[7.463, 3.954, 6.789], [9.698, 8.258, 9.831], [4.421, 3.735, 10.351], [2.067, 4.409, 9.708], [6.626, 3.709, 9.131], [5.107, 8.599, 8.482], [2.79, 2.192, 9.569]], "O": [[10.73, 0.734, 8.694], [3.372, 4.872, 9.909], [2.482, 4.061, 5.282], [8.619, 0.396, 9.718], [4.548, 3.598, 0.733], [0.618, 2.809, 4.398], [8.713, 4.317, 1.996], [5.784, 10.438, 2.325], [9.758, 2.5, 10.805], [10.748, 0.133, 0.384], [4.075, 9.295, 0.644], [5.543, 4.472, 9.636], [1.169, 8.224, 7.192], [5.358, 2.233, 2.846], [1.193, 10.073, 2.333], [4.364, 5.488, 4.317], [2.141, 7.777, 9.952], [9.396, 8.31, 0.132], [4.083, 2.552, 9.628], [8.242, 7.042, 2.033], [1.803, 3.111, 9.958], [1.518, 9.003, 4.784], [1.471, 0.194, 6.646], [9.272, 9.661, 2.325], [4.313, 9.578, 8.89], [9.258, 8.993, 8.766], [8.057, 0.495, 6.951], [2.299, 6.558, 5.498], [9.324, 5.84, 4.089], [9.462, 7.099, 6.472], [3.774, 8.503, 6.225], [6.772, 5.472, 3.388], [5.369, 7.737, 3.037], [4.076, 5.359, 7.083], [4.826, 7.356, 9.181], [7.378, 0.921, 4.324], [10.832, 0.2, 4.241], [3.941, 0.973, 1.066], [1.03, 2.651, 7.389], [7.185, 4.347, 8.072], [6.954, 2.586, 9.707], [10.792, 4.926, 6.114], [1.186, 5.212, 2.931], [2.779, 2.811, 2.518], [1.187, 5.305, 9.203], [9.362, 2.155, 5.311], [5.742, 9.583, 4.867], [0.856, 6.222, 0.574], [7.631, 1.577, 1.329], [6.033, 8.673, 7.481], [6.02, 10.936, 10.742], [8.147, 4.806, 6.025], [10.021, 1.713, 2.553], [7.004, 2.765, 6.293], [2.365, 1.032, 9.004], [5.981, 7.075, 5.459], [10.705, 7.509, 2.432], [2.238, 7.59, 2.55], [3.579, 9.671, 3.408], [10.622, 7.323, 9.311], [10.119, 9.809, 6.676]], "Si": [[4.158, 2.435, 1.814], [7.88, 1.508, 5.73], [2.104, 9.094, 3.135], [1.008, 6.578, 2.152], [1.193, 1.145, 7.885], [5.139, 9.31, 3.384], [10.384, 1.749, 4.149], [9.38, 8.166, 1.77], [9.458, 5.701, 5.707], [10.072, 1.023, 10.251], [2.227, 8.06, 6.028], [8.308, 5.619, 2.855], [5.654, 6.425, 3.997], [3.401, 5.38, 5.621], [4.877, 10.668, 0.818], [5.406, 8.484, 6.012], [0.994, 6.692, 10.029]]}}, "structure_relaxed_by_dft": {"cubic_cell_side_angstrom": 10.963, "positions_angstrom": {"Al": [[10.591, 10.808, 2.127], [7.23, 1.14, 10.546], [9.032, 2.736, 1.387], [4.512, 5.667, 8.722], [9.145, 10.659, 7.993], [6.667, 1.11, 2.774], [10.355, 8.174, 7.415], [0.425, 10.254, 5.597], [0.862, 3.611, 6.024], [1.878, 3.782, 3.549], [3.598, 8.554, 10.127]], "B": [[7.45, 3.949, 6.76], [9.677, 8.241, 9.819], [4.417, 3.722, 10.331], [2.05, 4.38, 9.698], [6.625, 3.714, 9.114], [5.086, 8.606, 8.473], [2.788, 2.165, 9.571]], "O": [[10.713, 0.723, 8.673], [3.356, 4.85, 9.886], [2.474, 4.057, 5.282], [8.61, 0.392, 9.701], [4.554, 3.588, 0.731], [0.623, 2.796, 4.397], [8.709, 4.315, 1.993], [5.777, 10.43, 2.315], [9.76, 2.502, 10.776], [10.737, 0.13, 0.385], [4.066, 9.275, 0.649], [5.533, 4.467, 9.614], [1.167, 8.217, 7.189], [5.363, 2.214, 2.839], [1.196, 10.06, 2.32], [4.358, 5.489, 4.319], [2.135, 7.747, 9.925], [9.37, 8.311, 0.132], [4.081, 2.538, 9.603], [8.222, 7.041, 2.025], [1.795, 3.08, 9.977], [1.515, 8.991, 4.772], [1.467, 0.186, 6.625], [9.247, 9.668, 2.327], [4.273, 9.572, 8.878], [9.247, 8.98, 8.749], [8.032, 0.486, 6.944], [2.286, 6.553, 5.486], [9.322, 5.855, 4.076], [9.448, 7.087, 6.468], [3.773, 8.491, 6.214], [6.766, 5.464, 3.391], [5.362, 7.735, 3.036], [4.061, 5.367, 7.083], [4.81, 7.353, 9.181], [7.383, 0.912, 4.305], [10.813, 0.196, 4.217], [3.92, 0.971, 1.061], [1.043, 2.639, 7.387], [7.175, 4.347, 8.042], [6.972, 2.601, 9.703], [10.772, 4.905, 6.104], [1.167, 5.205, 2.949], [2.785, 2.821, 2.524], [1.163, 5.272, 9.188], [9.356, 2.14, 5.321], [5.744, 9.593, 4.865], [0.859, 6.195, 0.578], [7.634, 1.574, 1.317], [6.025, 8.675, 7.483], [6.008, 10.924, 10.717], [8.131, 4.798, 5.987], [10.006, 1.722, 2.546], [6.988, 2.755, 6.273], [2.358, 1.005, 9.005], [5.988, 7.079, 5.457], [10.691, 7.515, 2.415], [2.241, 7.574, 2.551], [3.577, 9.668, 3.412], [10.599, 7.302, 9.301], [10.099, 9.798, 6.658]], "Si": [[4.157, 2.428, 1.815], [7.864, 1.496, 5.72], [2.106, 9.084, 3.127], [1.004, 6.568, 2.155], [1.197, 1.128, 7.874], [5.138, 9.31, 3.383], [10.368, 1.748, 4.142], [9.354, 8.171, 1.768], [9.445, 5.693, 5.692], [10.064, 1.019, 10.232], [2.223, 8.055, 6.019], [8.298, 5.619, 2.849], [5.651, 6.424, 3.997], [3.39, 5.377, 5.619], [4.864, 10.652, 0.81], [5.408, 8.489, 6.008], [0.985, 6.665, 10.013]]}}, "run_times": ["melt and quench on the learned potential PET-MAD-S 1.6 (with VASP's single points, to correct its pressure), 6 runs (96 to 104 atoms): 3,022 to 6,952 s each on 4 vCPUs (AMD EPYC, Intel Xeon).", "r²SCAN+rVV10 relaxation in VASP, 6 runs (96 to 104 atoms): 202 to 1,063 s each on 16 vCPUs (AMD EPYC, Intel Xeon).", "r²SCAN response to a field in VASP, 4 runs (96 to 104 atoms): 623 to 1,383 s each on 16 vCPUs (AMD EPYC, Intel Xeon).", "r²SCAN+rVV10 force constants in VASP, 4 runs (96 to 104 atoms): 396 to 669 s each on 16 vCPUs (AMD EPYC, Intel Xeon).", "r²SCAN+rVV10 elastic constants in VASP, 6 runs (96 to 104 atoms): 616 to 1,638 s each on 16 vCPUs (AMD EPYC, Intel Xeon).", "HSE06 levels in VASP, 4 runs (96 to 104 atoms): 116 to 195 s each on 16 vCPUs (AMD EPYC, Intel Xeon).", "r²SCAN optical spectrum in VASP, 4 runs (96 to 104 atoms): 351 to 752 s each on 16 vCPUs (AMD EPYC, Intel Xeon).", "r²SCAN response to a field in VASP (again, by damped steps, as the Born charges had missed their sum rule), 3 runs (96 to 104 atoms): 858 to 1,808 s each on 16 vCPUs (AMD EPYC, Intel Xeon)."]}